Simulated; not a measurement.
{"formula": "SrMgZn2O4", "space_group": "I-42m", "property": "effective masses", "method": {"name": "r²SCAN without spin–orbit coupling or phonons, as the bare bands' conductivity masses, averaged over each edge's carriers at 300 K", "program": "The DFT code and BoltzTraP2 26.3.1", "known_error": "In our tests against HSE06 with spin–orbit coupling, r²SCAN's mean masses were 8% off for the electrons of 12 semiconductors and 13% off for the holes of nine, which were mostly too light."}, "notes": ["A carrier's mass is the harmonic mean over directions.", "The distance to the next band is the least at one k-point, among the states within 0.1 eV of the edge.", "Coordinates of k are in the reciprocal axes of the conventional cell.", "The remaining notes are on the crystal's structure and ground state.", "The gap of an oxide of Zn, Cd, In or tetravalent Sn in r²SCAN is often half the real one."], "values": {"electron_mass_mₑ": 0.29, "electron_masses_by_direction_mₑ": {"in the ab plane": 0.28, "along c": 0.31}, "electron_density_of_states_mass_mₑ": 0.28, "effective_density_of_conduction_states_at_300_K_per_cm3": 3.8e+18, "conduction_bottom_at": "Γ", "distance_to_the_next_conduction_band_eV": 3.57, "hole_mass_mₑ": 2.3, "hole_masses_by_direction_mₑ": {"in the ab plane": 1.9, "along c": 4.7}, "hole_density_of_states_mass_mₑ": 6.2, "effective_density_of_valence_states_at_300_K_per_cm3": 3.9e+20, "valence_top_at": "zone-boundary point k = (0.5, 0, 0.5)", "distance_to_the_next_valence_band_eV": 0.19}, "structure": {"cell": {"a": 5.308, "c": 7.206}, "sites": [["Sr", "2a", 0, 0, 0], ["Mg", "2b", 0, 0, 0.5], ["Zn", "4d", 0, 0.5, 0.25], ["O", "8i", 0.212, 0.212, 0.3421]], "relaxed_in": "r²SCAN", "starting_structure": "a calculated one from the Alexandria database"}, "ground_state": {"method": "r²SCAN", "program": "dft", "energy_above_hull_meV_per_atom": 118, "magnetic_order": "none"}, "run_times": {"this_property": ["r²SCAN single point with band energies, 4 runs (8 atoms, 5×5×5 k-mesh): from 8 s (bands at 46 k-points) to 23 s (bands at 286 k-points) on 4 vCPUs (AMD EPYC), summing to 57 s.", "r²SCAN single point with band energies, 2 runs (8 atoms, 5×5×5 k-mesh, bands at 320 k-points): 8 to 14 s each on 16 vCPUs (AMD EPYC).", "BoltzTraP2, band interpolation and Boltzmann transport (8 atoms, 4 bands, 580 irreducible k-points): 37 s on 4 vCPUs (AMD EPYC).", "Together these used 12 vCPU-minutes."]}}